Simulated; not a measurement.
{"formula": "Ba3Ni2NpO9", "space_group": "P-3m1", "property": "magnetic ground state among collinear orders", "method": {"name": "r²SCAN+U (U = 2.4 eV on Ni)", "program": "dft", "known_error": "On oxides and halides with a U in our tests, it told rightly whether a magnet has a net moment or is an antiferromagnet in 158 of 184, missed measured ordered moments by 0.3 μB on average, and gave an order to 10 of 11 that really have none."}, "notes": ["The moments are spins alone, and a site's is that within a sphere whose radius is about 0.4 of its atom's shortest bond.", "A label such as O1 counts that element's sites, in the structure's order.", "The values with spin–orbit coupling rest on a further run, with no atom moved and the spins started along c. All the others leave it out. A small change in an actinide's spin doesn't show that the coupling matters little.", "The polarisation is averaged over about 0.1 eV.", "A partly filled 5f shell has several states in r²SCAN, and a calculation can end in one that is up to 0.1 eV per atom above the lowest, with another gap and another ranking of the magnetic orders.", "The moments on neptunium are the spins alone, without the orbital moment, which opposes the spin and is usually as large or larger. The real moments on neptunium, and their order, may be quite different, or they may vanish."], "caution": "Some of these results are doubtful; see the notes after them.", "structure": {"cell": {"a": 5.731, "c": 7.129}, "sites": [["Ba", "1a", 0, 0, 0], ["Ba", "2d", "1/3", "2/3", 0.306], ["Ni", "2d", "1/3", "2/3", 0.839], ["Np", "1b", 0, 0, 0.5], ["O", "3e", 0.5, 0, 0], ["O", "6i", 0.168, 0.832, 0.6685]], "relaxed_in": "r²SCAN+U (U = 2.4 eV on Ni)", "starting_structure": "a calculated one from the Alexandria database"}, "values": {"magnetic_order": "ferromagnetic", "kind_of_order_is_decided_in_this_method": true, "net_moment_μB_per_formula_unit": 3.0, "magnetisation_T": 0.17, "site_moments_μB": {"Ni": 1.36, "Np": 1.05, "O1": -0.26, "O2": -0.05}, "spin_polarisation_at_fermi_level_percent": 100, "whole_band_gap_of_the_insulating_spin_eV": 2.54, "with_spin_orbit": {"sizes_of_spin_moments_μB": {"Ni": 1.37, "Np": 0.93, "O": {"from": 0.04, "to": 0.25}}, "net_spin_moment_μB_per_formula_unit": 2.97}, "without_it_on_the_same_k_points": {"sizes_of_spin_moments_μB": {"Ni": 1.36, "Np": 1.06, "O": {"from": 0.05, "to": 0.26}}, "net_spin_moment_μB_per_formula_unit": 3.0}, "list_of_orders": [{"order": "parallel spins", "energy_meV_per_magnetic_atom": 0}, {"order": "spins opposed in none of the Ni–Ni pairs at 4.03 Å and half of the Ni–Np pairs at 4.10 Å", "energy_meV_per_magnetic_atom": 19.3}, {"order": "Ni opposed to Np (spins opposed in none of the Ni–Ni pairs at 4.03 Å and all of the Ni–Np pairs at 4.10 Å)", "energy_meV_per_magnetic_atom": 28}, {"order": "spins opposed in all of the Ni–Ni pairs at 4.03 Å and all of the Ni–Np pairs at 4.10 Å", "energy_meV_per_magnetic_atom": 333}]}, "ground_state": {"method": "r²SCAN+U", "program": "dft", "energy_above_hull_meV_per_atom": 74}, "notes_on_the_results": {"notes": ["By their coarse meshes of k-points, the list's energies can be several meV off.", "The pairs that O bridges at over 140° are Ni–O–Ni at 4.03 Å (180°); and Ni–O–Np at 4.10 Å (179°).", "This is the lowest state found from 17 collinear starts. The list's distances and energies, per Ni or Np atom, are from rougher runs with fewer k-points, on the structure relaxed from parallel spins. With the two compared states relaxed and with the full k-points, the best other state lies 17.4 meV per Ni or Np atom higher. The list leaves out further states, from +42 up.", "The electrons with a U may settle in several states, and this is the lowest that a search found in this cell.", "The ground state's Fermi level lies about 1.2 eV below a gap of about 1.0 eV, with 2 holes between them for every 15 atoms. It is a half-metal, with its gap in the minority spin. r²SCAN puts the filled 5f levels of neptunium too high and the empty ones too low, which can close a gap, and then makes its magnetic order and spin polarisation unreliable.", "The crystal comes out as a metal with its U, which suits insulators: a U favours moments, and an order of charges or orbitals that would open a gap can be missed."]}}